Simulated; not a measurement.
{"formula": "C8H10BrNO", "space_group": "P-1", "property": "relaxed structure and formation energy", "method": {"name": "r²SCAN+rVV10", "program": "dft", "known_error": "On molecular and organic crystals with hydrogen in our tests, none with a Hubbard U, it put 14 formation energies 0.1 eV per atom below their measured enthalpies, and made volumes 5% too small, on average. Its competing phases and elements may have used any of our builds. Put on one zero, their energies agreed within 0.13 meV per atom in nine of ten, but about one magnetic run in fifty ended in another state."}, "notes": ["The hull is built from a list of measured and predicted phases of these elements, in the same method. Most of those were relaxed by a learned potential and then loosely by DFT, which in a few left the potential's cell as it was.", "The formation energy leaves out zero-point energy, which matters with so much hydrogen, and in our tests those of compounds rich in N–H bonds lay 0.06 to 0.19 eV per atom below their measured enthalpies.", "The cohesive energy is relative to free atoms, and not to free molecules.", "An organic compound can lie far above the hull and still keep, since its bonds change only over high barriers.", "The groups are judged by their atoms' distances, and leave out bonds to metals.", "A label such as C1 counts that element's sites, in the structure's order.", "The formation energy is relative to graphite, H₂ molecules, O₂ molecules, N₂ molecules and solid Br₂.", "Our list of phases has no other structure of this formula, so none was compared.", "In a crystal of molecules, the gap in r²SCAN+rVV10 was typically 35 to 45% narrower than by G₀W₀ in our tests."], "structure": {"cell": {"a": 5.027, "b": 9.127, "c": 9.268, "alpha": 77.19, "beta": 87, "gamma": 72.96}, "sites": [["C", "2i", 0.0803, 0.066, 0.2636], ["C", "2i", 0.0811, 0.8029, 0.3842], ["C", "2i", 0.1232, 0.1884, 0.7154], ["C", "2i", 0.1276, 0.9263, 0.8344], ["C", "2i", 0.1359, 0.6464, 0.9636], ["C", "2i", 0.1827, 0.9309, 0.3723], ["C", "2i", 0.2292, 0.0555, 0.8237], ["C", "2i", 0.2469, 0.7834, 0.9503], ["H", "2i", 0.0905, 0.3186, 0.0268], ["H", "2i", 0.0569, 0.4246, 0.7026], ["H", "2i", 0.1604, 0.1653, 0.2581], ["H", "2i", 0.1593, 0.6983, 0.47], ["H", "2i", 0.1823, 0.6023, 0.8618], ["H", "2i", 0.2333, 0.5548, 0.058], ["H", "2i", 0.3152, 0.3488, 0.5978], ["H", "2i", 0.3404, 0.9249, 0.4506], ["H", "2i", 0.3678, 0.31, 0.7845], ["H", "2i", 0.3892, 0.0507, 0.8996], ["O", "2i", 0.4346, 0.7793, 0.0324], ["N", "2i", 0.2262, 0.3248, 0.7019], ["Br", "2i", 0.3584, 0.3933, 0.3466]], "relaxed_in": "r²SCAN+rVV10", "before_relaxation": {"source": "a measured one from the Crystallography Open Database", "space_group": "P-1", "cell": {"a": 5.053, "b": 9.415, "c": 9.517, "alpha": 75.24, "beta": 89.25, "gamma": 75.76}, "sites": [["C", "2i", 0.0824, 0.0622, 0.2721], ["C", "2i", 0.0842, 0.8028, 0.3888], ["C", "2i", 0.1212, 0.1885, 0.7104], ["C", "2i", 0.1253, 0.9302, 0.8266], ["C", "2i", 0.1405, 0.6514, 0.9535], ["C", "2i", 0.1852, 0.9282, 0.3791], ["C", "2i", 0.227, 0.0573, 0.8177], ["C", "2i", 0.2458, 0.788, 0.9428], ["H", "2i", 0.0538, 0.3231, 0.0373], ["H", "2i", 0.084, 0.409, 0.698], ["H", "2i", 0.1518, 0.1462, 0.2665], ["H", "2i", 0.1528, 0.7137, 0.461], ["H", "2i", 0.1809, 0.6164, 0.8673], ["H", "2i", 0.2265, 0.5727, 0.0371], ["H", "2i", 0.308, 0.352, 0.61], ["H", "2i", 0.3239, 0.9231, 0.4449], ["H", "2i", 0.349, 0.312, 0.764], ["H", "2i", 0.3646, 0.0535, 0.8836], ["O", "2i", 0.428, 0.786, 0.0264], ["N", "2i", 0.226, 0.3234, 0.6982], ["Br", "2i", 0.343, 0.4069, 0.346]]}}, "values": {"formation_energy_eV_per_atom": -0.229, "energy_above_hull_meV_per_atom": 156, "cohesive_energy_eV_per_atom": 4.71, "band_gap_eV": 2.83, "gap_is_direct": false, "least_direct_gap_eV": 2.87, "density_g_per_cm3": 1.81, "volume_Å3_per_atom": 9.44, "magnetic_order": "none", "covalent_groups_of_non_metals_per_formula_unit": {"C8H10NO": 1}, "dimensions_of_bonding": 0, "is_polar": false, "nearest_neighbours_Å": {"H–N": 1.03, "C–H": 1.08, "C–O": 1.23, "C–C": 1.38, "H–Br": 2.25}, "neighbours": {"C1, C2, C6 and C7": "1 H at 1.08 Å and 2 C at 1.38 to 1.40 Å (C–C–C 119 to 121°)", "C3": "2 C at 1.38 and 1.39 Å and 1 N at 1.46 Å", "C4": "3 C (2 at 1.40 and 1 at 1.48 Å)", "C5": "3 H at 1.09 Å and 1 C at 1.49 Å", "C8": "1 O at 1.23 Å and 2 C at 1.48 and 1.49 Å", "H1, H3, H4, H5, H6, H8 and H10": "1 C at 1.08 to 1.09 Å", "H2": "1 N at 1.05 Å, facing 1 Br at 2.25 Å (N–H···Br 162°)", "H7": "1 N at 1.05 Å, facing 1 Br at 2.28 Å (N–H···Br 159°)", "H9": "1 N at 1.03 Å, facing 1 O at 1.90 Å (N–H···O 158°)", "O": "1 C at 1.23 Å", "N": "3 H (1 at 1.03 and 2 at 1.05 Å) and 1 C at 1.46 Å", "Br": "2 H at 2.25 and 2.28 Å (95° apart)"}, "lowest_mixture_of_other_formulas": [{"formula": "C", "share_of_atoms": 0.333}, {"formula": "NH4Br", "space_group": "P-43m", "share_of_atoms": 0.286, "formation_energy_eV_per_atom": -0.6, "structure_is_from": "the Materials Project"}, {"formula": "CH4", "space_group": "I-43m", "share_of_atoms": 0.238, "formation_energy_eV_per_atom": -0.258, "structure_is_from": "the Materials Project"}, {"formula": "H2O", "space_group": "R-3", "share_of_atoms": 0.143, "formation_energy_eV_per_atom": -1.067, "structure_is_from": "the Materials Project"}], "energy_above_that_mixture_meV_per_atom": 156}, "measured": ["Measured at 295 K: a = 5.053 Å, b = 9.415 Å, c = 9.517 Å, α = 75.24°, β = 89.25° and γ = 75.76° (Acta Crystallographica C, 2008; COD 2016804). The relaxed volume is 6.5% smaller. In the measured cell, the relaxed fractional coordinates put every atom but H within 0.14 Å of its measured place, and every H within 0.23 Å. A measured place of H is often rough, above all where it was found with X-rays, which hardly see H and put it too near the atom that it is bonded to.", "Measured: volume 10.09 Å³/atom (295 K, diffraction)."], "notes_on_the_results": {"notes": ["DFT reaches this structure both by itself and after a learned potential has taken the relaxation's first steps. No distortion of lower symmetry was looked for, except any that an order of spins or orbitals brings, so the crystal may be unstable against one.", "Its volume ends 6% smaller than in the measured structure from which it began. The calculation leaves out thermal and zero-point expansion.", "The strongest bonds, judged by their lengths, form separate C₈H₁₀ON groups and single Br atoms, and the shortest contact between those is H–O at 1.90 Å. That joins two of one kind of part, and not parts of different kinds. Between atoms other than H it is O–N at 2.89 Å.", "No moments survive from a start with parallel spins.", "The band gap is indirect, from a point near k = (−0.22, 0.14, 0.45) to the zone-boundary point k = (0.5, 0, 0). The least direct gap lies at a point near k = (−0.44, 0.06, 0.11). Here k is in the reciprocal axes of the conventional cell."]}, "run_times": {"relaxation_and_ground_state": ["The learned potential PET-MAD, first guess at the structure, which DFT may not use (42 atoms): 20 s on 4 vCPUs (Intel Xeon).", "r²SCAN+rVV10 single point, 2 runs (42 atoms, 30 k-points, spin-polarised): 6 to 7 s each on 16 vCPUs (AMD EPYC).", "r²SCAN+rVV10 relaxation, 5 runs (42 atoms): from 7 s (30 k-points, 2 steps) to 23 s (30 k-points, 13 steps) on 16 vCPUs, summing to 74 s.", "r²SCAN+rVV10 single point with band energies, 2 runs (42 atoms, 30 k-points): 6 s (bands at 37 k-points) and 7 s (bands at 70 k-points) on 16 vCPUs (AMD EPYC).", "Together these used 28 vCPU-minutes."]}}